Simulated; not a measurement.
{"property": "XPS core-level shifts at a defect", "host": "anatase TiO₂", "formula": "TiO2", "space_group": "I4_1/amd", "defect": "Bi on a site of Ti", "symbol": "Bi_Ti(+1)", "charge": 1, "series": ["Core-level shifts of the host's atoms around a guest on a site of Ti in anatase TiO₂"], "method": "Every value is calculated by DFT, and not measured, in the plane-wave PAW program VASP 6.6.1. The cell has 162 sites, on a lattice from r²SCAN in our DFT code, with one mean-value k-point, a cutoff of 410 eV and the PAW files Bi_d, O and Ti_sv. The start is the lowest state of this charge in an earlier search of many sites, shapes and spins, in r²SCAN and HSE06. Its relaxation is in the meta-GGA r²SCAN, as a closed shell. That state's bonds, charges and core levels are used to choose at most three atoms, within 5.5 Å of the defect. On that structure, r²SCAN, the screened hybrid HSE06 and the GGA PBEsol give each one's binding energy as the difference of two total energies (ΔSCF), without and with a whole core hole. Its electron leaves the cell, the valence electrons relax, and the atoms and the other core electrons are held. The hole has no spin, and there is no spin–orbit coupling. Such an energy holds a constant of the PAW file, so only its shift is given, from a reference in the same supercell. Our own code aligns each cell with the perfect one by its far atoms' core levels, and takes out the potential of a charged defect's images, as Kumagai and Oba's point charges (Phys. Rev. B 89, 195205) in the crystal's calculated static permittivity. Bader charges are from critic2, with the smooth valence density summed in the whole density's basins, so they can differ from all-electron ones. The warm-ups start from neutral atoms' density, which in a charged cell draws a harmless warning from VASP's mixer (BRMIX).", "definitions": "A positive shift is to a higher binding energy. It's that between two peaks of one sample, with one Fermi level, in the limit of few defects. A defect that moves the Fermi level also moves all the peaks together, which isn't counted. A charged defect's own potential is counted, with no screening by free carriers or by a nearby defect of the other sign. The initial-state part is from the Kohn–Sham core level in the ground state, and the screening part is the rest, which is negative where the electrons screen the hole better than at the reference. The final state is the one that an SCF with a closed shell reached, and there are no satellites, widths or intensities. Few atoms lie beside a dilute defect, so a shift doesn't show that its peak could be seen. A small v is a vacancy.", "lab_check": "This method missed its lab check, whose mark was a mean miss of 25%. On 36 shifts of a host's atom with one or two known bonds changed, r²SCAN's mean miss was 0.63 eV, or 56% of the measured shifts' mean size (59% in HSE06 and 52% in PBEsol). Of the 34 that were measured at 0.3 eV or more, it gave 33 the right sign and 1 almost no shift, but it gave the smaller shift of Si–H in silicon the wrong sign. All are lines of O, C, Si, Ge or As, so no metal's line was checked, and none was measured at a lone defect in a bulk crystal. They are of the same bond at a surface, at an interface or in a film, where its strain, screening and charge differ. Our shift was too large in 13 of the 14 where our defect was charged (mostly O–H), and too small in 15 of the 22 where it was neutral. On 6 shifts between two forms of a guest, mostly in heavily doped or implanted samples, r²SCAN's mean miss was 2.55 eV (89%), with every sign right. Most of that miss is from two shifts in SiO₂ between forms of opposite charge, which it made about 2.5 times too large.", "known_error": "In our tests in r²SCAN, a cell about twice as large moved 35 shifts at 16 charged defects by a mean 0.02 eV (1.5% of their mean size) and at most 0.08, and 12 shifts at 6 neutral ones by a mean 0.04 eV (6%) and at most 0.15, at a deep defect in silicon. A cutoff of 600 eV with harder PAW files for the light elements moved 20 shifts by a mean 0.01 eV (0.7%). Like atoms' core levels in the perfect cells differ by up to 0.04 eV, and mostly by under 0.01, so a shift of under 0.1 eV means little. Searching 47 defects again, with three times the random moves, found a state that was over 0.1 eV lower at 5 of their 154 stable charges (3%), all in oxides.", "notes": ["Bi's own line isn't given, as this defect is the reference for Bi's other forms in this crystal."], "lines": [{"line": "O 1s", "atom": "O4", "which": "the O whose bonds the defect changes most, or one of several such, which is on or near a site of its own, 2.0 Å from the nearest part of the defect", "neighbours_in_r²SCAN": "2 Ti at 1.93 to 2.01 Å and 1 Bi at 2.05 Å", "Bader_charge_in_r²SCAN_e": -1.16, "against": "the line of O in the perfect crystal", "shift_eV": {"r²SCAN": 0.37, "HSE06": 0.39, "PBEsol": 0.34}, "agreement_between_methods": "The three methods agree on the sign. They span 0.05 eV, or 14% of their mean size.", "parts_in_r²SCAN_eV": {"initial_state": 0.35, "screening": 0.02}, "alignment_and_images_included_in_r²SCAN_eV": 0.15, "reference_sites_in_r²SCAN": [{"neighbours": "3 Ti at 1.93 to 1.99 Å", "Bader_charge_e": -1.16}]}, {"line": "Ti 2p", "atom": "Ti19", "which": "of the Ti at and around the defect, the one with the largest initial-state shift, which is on or near a site of its own, 4.9 Å from the nearest part of the defect", "neighbours_in_r²SCAN": "6 O at 1.92 to 2.00 Å", "Bader_charge_in_r²SCAN_e": 2.33, "against": "the line of Ti in the perfect crystal", "shift_eV": {"r²SCAN": 0.08, "HSE06": 0.09, "PBEsol": 0.08}, "agreement_between_methods": "The three methods agree that it's within 0.1 eV of zero. They span 0.01 eV.", "parts_in_r²SCAN_eV": {"initial_state": 0.08, "screening": 0.0}, "alignment_and_images_included_in_r²SCAN_eV": 0.14, "reference_sites_in_r²SCAN": [{"neighbours": "6 O at 1.93 to 1.99 Å", "Bader_charge_e": 2.33}]}], "structure_in_r²SCAN": {"shape": "One Bi lies on a 6-fold site of Ti, with 6 O at 2.05 to 2.08 Å.", "largest_force_eV_per_Å": 0.03, "triplet_above_the_closed_shell_at_this_structure_and_k_point_eV": 2.73, "nearest_and_most_shifted_atoms": {"columns": "atom, x, y and z (Å from the defect's middle), Bader charge (e), and initial-state shift (eV; O 1s and Ti 2p) from its own site in the perfect crystal, or for one of the defect's own atoms from its reference", "rows": ["Bi1 0.000 0.000 0.000 +2.67 –", "O2 -0.001 -1.988 -0.482 -1.15 +0.34", "O3 1.988 0.002 0.483 -1.16 +0.34", "O4 -1.989 0.000 0.483 -1.16 +0.35", "O5 0.000 1.990 -0.482 -1.15 +0.35", "O6 0.001 0.002 2.083 -1.14 +0.30", "O7 -0.001 0.000 -2.083 -1.14 +0.30", "Ti8 1.977 0.004 2.496 +2.33 +0.02", "Ti9 -0.004 -1.977 -2.496 +2.32 +0.02", "Ti10 -1.982 0.005 2.493 +2.32 +0.02", "Ti11 -0.003 1.983 -2.492 +2.32 +0.02", "Ti12 0.005 -3.852 0.020 +2.33 +0.04", "Ti13 3.852 -0.003 -0.018 +2.33 +0.04", "Ti14 -3.853 -0.001 -0.019 +2.33 +0.05", "Ti15 0.003 3.853 0.020 +2.33 +0.05", "O16 -1.895 1.910 -2.820 -1.16 +0.08", "O17 -0.002 1.901 -4.421 -1.16 +0.15", "O18 -1.901 0.003 4.421 -1.16 +0.15", "Ti19 -3.777 1.901 -2.391 +2.33 +0.08"]}, "primitive_cell_Å": ["-3.7775 0.0000 0.0000", "0.0000 -3.7775 0.0000", "1.8888 1.8888 4.7904"], "supercell_matrix": [[2, -1, 2], [1, -2, -2], [4, 1, 1]], "nearest_image_Å": 12.8}, "run_times": ["r²SCAN relaxation in VASP, with core levels and a triplet's single point (162 atoms): 1,653 s on 16 vCPUs (AMD EPYC).", "r²SCAN relaxation of the perfect cell in VASP, with core levels and Bader charges (162 atoms): 393 s on 16 vCPUs (AMD EPYC).", "r²SCAN single point in VASP, and its Bader charges in critic2, 2 runs (162 atoms): 309 to 346 s each on 16 vCPUs (AMD EPYC).", "r²SCAN single points without a core hole and with each, in VASP, from a semilocal warm-up, 3 runs (162 atoms): 614 to 1,263 s each on 16 vCPUs (AMD EPYC, Intel Xeon).", "HSE06 single point without a core hole, in VASP, from a semilocal warm-up, 2 runs (162 atoms): 1,443 to 3,061 s each on 16 vCPUs (AMD EPYC, Intel Xeon).", "HSE06 single point with a core hole, in VASP, from a semilocal warm-up, 4 runs (162 atoms): 1,610 to 3,763 s each on 16 vCPUs (AMD EPYC, Intel Xeon).", "PBEsol single points without a core hole and with each, in VASP, from a semilocal warm-up, 3 runs (162 atoms): 368 to 609 s each on 16 vCPUs (AMD EPYC).", "PBEsol single point without a core hole, in VASP, from a semilocal warm-up (162 atoms): 159 s on 16 vCPUs (AMD EPYC)."]}